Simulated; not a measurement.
{"formula": "RbCdRuCl6", "space_group": "C2", "property": "Mössbauer parameters", "of": {"nucleus": "99Ru"}, "method": {"name": "r²SCAN+rVV10", "program": "dft", "known_error": "In our tests its isomer shifts missed 11 measured ones by 0.06 mm/s on average, of a range of 1.9."}, "notes": ["The parameters are for atoms at rest. Velocities are for the γ ray of 89.4 keV. The coupling is eQVzz, for the excited level's tabulated quadrupole moment Q of +231 mb (Stone, IAEA, INDC(NDS)-0833, 2021).", "The hyperfine field rests on the calculated magnetic order, leaves out its orbital and dipolar parts, which can be as large, and isn't given as a value. In our tests on two oxides, with parallel spins, it was 0.9 and 2.9 times the measured one.", "The isomer shift is against Ru metal, from the density at the nucleus by a straight line that is fitted to the measured shifts of 11 sites. Four of those are complex ions, which we calculated in salts of our own choice. We haven't compared this nucleus's calculated couplings with measured ones.", "The gradients are those of the magnetic state, whose order, uneven filling of the orbitals or slight distortion can give a site a gradient or an asymmetry that the structure's symmetry forbids.", "The gradient at Ru depends on how its open d shell is filled, which spin–orbit coupling, left out here, can change. In our tests on four salts of Fe with nearly degenerate d orbitals, the splittings were mostly 1.6 to 3 times too large.", "The remaining notes are on the crystal's structure and ground state.", "Without a U, the gap in r²SCAN+rVV10 of a compound with moments on an open d shell can be several times too narrow.", "r²SCAN+rVV10 can choose the wrong magnetic order, or give one to a crystal that really has none."], "caution": "The crystal's structure or ground state is in some doubt; see the notes after the results.", "values": {"sites": {"Ru": {"isomer_shift_mm_per_s": -0.64, "quadrupole_coupling_mm_per_s": 1.35, "Vzz_1e21_V_per_m2": 17.5, "asymmetry": 0.28, "Vzz_axis": "at 50° to its shortest bond (to Cl)", "contact_hyperfine_field_T": null}}}, "structure": {"cell": {"a": 15.562, "b": 11.151, "c": 6.57, "beta": 114.34}, "sites": [["Rb", "2a", 0, 0, 0], ["Rb", "2b", 0, 0.4689, 0.5], ["Cd", "4c", 0.2464, 0.815, 0.7226], ["Ru", "4c", 0.2479, 0.1514, 0.7681], ["Cl", "4c", 0.1464, 0.2832, 0.8486], ["Cl", "4c", 0.1483, 0.166, 0.3833], ["Cl", "4c", 0.1524, 0.6558, 0.843], ["Cl", "4c", 0.1528, 0.5059, 0.2863], ["Cl", "4c", 0.1533, 0.9915, 0.7958], ["Cl", "4c", 0.1584, 0.805, 0.2876]], "relaxed_in": "r²SCAN+rVV10", "starting_structure": "a calculated one from the Alexandria database"}, "ground_state": {"method": "r²SCAN+rVV10", "program": "dft", "energy_above_hull_meV_per_atom": 48, "magnetic_order": "ferromagnetic", "kind_of_order_is_decided_in_this_method": false}, "notes_on_the_results": {"notes": ["At Ru the calculation gives a contact hyperfine field of −19.5 T, counted as positive along the crystal's net spin moment.", "By Löwdin's projections, Ru's d orbitals hold 6.76 electrons, and dxy + dx²−y² − (dxz + dyz)/2 − dz² is +0.53, with z along the axis of Vzz. These counts move charge from anions to cations, so they compare only between sites with like neighbours, and to about 0.03 electron. A positive imbalance makes Vzz more positive, but uneven p orbitals, which aren't counted, often outweigh it.", "The remaining notes are on the crystal's structure and ground state.", "The crystal's relaxation began in space group P312 with 9 atoms in the primitive cell, and didn't keep that symmetry.", "The ground state leaves out spin–orbit coupling, which is strong on Ru, and can change or remove the moments, and with them the order and any gap."]}, "run_times": {"this_property": ["r²SCAN+rVV10 single point with electric field gradients (36 atoms, 48 k-points, spin-polarised): 4.4 min on 16 vCPUs (Intel Xeon).", "r²SCAN+rVV10 single point (36 atoms, 48 k-points, spin-polarised): 3.6 min on 16 vCPUs (AMD EPYC).", "Together these used 2.1 vCPU-hours."]}}